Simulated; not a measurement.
{"formula": "Cu3GaTe4", "space_group": "Pmn2_1", "property": "band gap", "method": {"name": "HSE06, without phonons or spin–orbit coupling", "program": "dft", "known_error": "In our tests HSE06 closed several narrow gaps, of up to 0.3 eV, and an optical one of 0.75 eV. A zero can also be false where the real crystal has a lower symmetry."}, "notes": ["The calculation keeps the crystal's symmetry, so it could miss a gap that needs orbitals or charges to order, or atoms to pair."], "values": {"band_gap_eV": 0.0, "band_gap_with_spin_orbit_eV": null}, "structure": {"cell": {"a": 8.207, "b": 7.154, "c": 6.976}, "sites": [["Cu", "2a", 0, 0.1659, 0], ["Cu", "4b", 0.2492, 0.6665, 0.0011], ["Ga", "2a", 0, 0.8366, 0.4982], ["Te", "2a", 0, 0.179, 0.3609], ["Te", "2a", 0, 0.8354, 0.8761], ["Te", "4b", 0.2433, 0.3383, 0.8626]], "relaxed_in": "r²SCAN+rVV10", "starting_structure": "a calculated one from the Alexandria database"}, "ground_state": {"method": "r²SCAN+rVV10", "program": "dft", "energy_above_hull_meV_per_atom": 18, "band_gap_eV": 0.0, "band_gap_with_spin_orbit_eV": 0.0, "magnetic_order": "none"}, "notes_on_the_results": {"notes": ["HSE06 with spin–orbit coupling wasn't run, since so plain a metal would have no gap with it either."]}, "run_times": {"this_property": ["HSE06 single point with band energies (16 atoms, 54 k-points, bands at 10 k-points): 2.3 min on 32 vCPUs (Intel Xeon).", "HSE06 single point (16 atoms, 54 k-points): 39 s on 32 vCPUs (AMD EPYC).", "Together these used 93 vCPU-minutes."]}}